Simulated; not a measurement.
{"formula": "Dy3TaO7", "space_group": "C222_1", "property": "Pockels effect", "method": {"name": "r²SCAN perturbation theory for χ⁽²⁾, the Raman tensors, the Born charges and the vibrations at Γ, in a clamped cell at 0 K and at low optical frequency", "program": "Our DFT code, with our own scripts for combining those by Veithen, Gonze and Ghosez's formula", "known_error": "In our tests on ten bulk crystals with gaps over 1.5 eV in r²SCAN, a main entry was typically 16% from the measured one and 0.6 to 1.3 times it, but three or four times off against films of AlN and GaN, and other entries were rougher."}, "notes": ["r is in Voigt's notation, with x, y and z along a, b and c. Symmetry gives the entries that aren't listed, and all change sign in the inverted crystal.", "Each largest value is over all polarisations of the light and directions of the field. The field's sense, which isn't given, is the one that makes r positive, and its parts' signs follow that.", "A field E changes the refractive index n by −n³rE/2.", "The tests that give the known error had no compound of Dy.", "The values leave out spin–orbit coupling.", "The remaining notes are on the crystal's structure and ground state.", "Dy is calculated as trivalent, with its 4f electrons held in the core, so their moment and levels are left out. Its PAW file is pslibrary's, regenerated with an added f projector that was set by agreement with VASP.", "The gap in r²SCAN is usually too narrow, but the 4f levels that are left out, above all Pr's and Tb's, can really lie inside a wide gap, and make the real one narrower still.", "The ground state's values with spin–orbit coupling are our DFT code's without it, plus the changes that VASP finds in r²SCAN, since our DFT code can't add it with our PAW files that hold 4f electrons in the core."], "structure": {"cell": {"a": 7.511, "b": 10.474, "c": 7.414}, "sites": [["Dy", "4a", 0.0349, 0, 0], ["Dy", "8c", 0.2322, 0.2681, 0.7589], ["Ta", "4a", 0.5019, 0, 0], ["O", "4b", 0, 0.1292, 0.25], ["O", "4b", 0, 0.5685, 0.25], ["O", "4b", 0, 0.861, 0.25], ["O", "8c", 0.1791, 0.3714, 0.0441], ["O", "8c", 0.2054, 0.3773, 0.4759]], "relaxed_in": "r²SCAN", "starting_structure": "a calculated one from the Materials Project"}, "values": {"largest_r_pm_per_V": 0.7, "largest_n3r_pm_per_V": 6.0, "largest_n3r_over_the_permittivity_along_the_field_pm_per_V": 0.27, "of_the_largest_r": {"light_polarised": "at θ = 45° from z and φ = 90° from x", "field": "along a", "electrons_part_pm_per_V": 0.04, "ions_part_pm_per_V": 0.66, "clamped_permittivity_along_the_field": 22.0, "vibrations_that_give_most": [{"frequency_cm-1": 166, "part_pm_per_V": 0.49, "kinetic_energy": "51% on Dy, 26% on Ta and 23% on O"}, {"frequency_cm-1": 366, "part_pm_per_V": -0.32, "kinetic_energy": "100% on O"}, {"frequency_cm-1": 317, "part_pm_per_V": -0.31, "kinetic_energy": "88% on O"}]}, "r_pm_per_V": {"r41": 0.7, "r63": -0.47, "r52": 0.07}, "electrons_parts_pm_per_V": {"r41": 0.04, "r63": 0.04, "r52": 0.04}, "ions_parts_pm_per_V": {"r41": 0.66, "r63": -0.51, "r52": 0.03}, "refractive_indices_for_light_polarised": {"along a": 2.069, "along b": 2.072, "along c": 2.028}}, "ground_state": {"method": "r²SCAN", "program": "our DFT code", "energy_above_hull_meV_per_atom": 0, "magnetic_order_without_4f_moments": "none"}, "notes_on_the_results": {"notes": ["The electrons' response keeps r²SCAN's own gap, which is about 4.1 eV on its k-mesh, though a mesh can miss the band edges. The cell is clamped, as above its acoustic resonances, so the part that a piezoelectric strain adds is left out.", "The product n³r is largest for about the same light and field as r.", "The ratio of n³r to the clamped permittivity along the field is largest for about the same light and field as r."]}, "run_times": {"this_property": ["Our DFT code, r²SCAN DFPT Raman tensors and χ⁽²⁾ with their ground state (22 atoms, 3×3×3 k-mesh, 4×4×4 k-mesh for the field's response in a reduced basis): 13 min on 16 vCPUs (Intel Xeon).", "Our DFT code, r²SCAN DFPT Γ-point phonons, permittivity and Born charges with their ground state (22 atoms, 36 k-points, 144-point k-mesh for the field's response in a reduced basis): 8.7 min on 16 vCPUs (AMD EPYC).", "Together these used 5.9 vCPU-hours."]}}